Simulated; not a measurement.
{"material": "amorphous Al₅₃Si₃₄Y₁₃ oxide", "family": "silicate glasses and oxynitrides", "design": {"base": "Al", "second": "Y", "second_percent": 13, "third": "Si", "third_percent": 34, "fourth": null, "fourth_percent": 0, "nitrogen": 0}, "nominal_atomic_percent": {"Al": 19.85, "O": 62.55, "Si": 12.73, "Y": 4.87}, "method": "One cell of this glass, which learned potentials quenched from the melt and DFT then relaxed. One cell's values scatter about the glass's. Springs kept the hot anions from pairing. So fast a quench leaves more disorder than a real glass has, and the composition may really crystallise or unmix. VASP then calculated the cells in r²SCAN+rVV10 at one k-point, without spin. A cell counts as relaxed if no force is over 0.15 eV/Å. A learned potential proposes how the ions follow a strain or a field, and directions in which it slides are pinned. That can leave one cell's modulus a fifth too high. The moduli are Voigt's averages, an upper bound. Neighbours are counted within 1.32 times the cation's usual distance to its three nearest anions, and their means are over the cations. The mean bond length averages each kind of bond's median. The formation energy is from the elements' crystals and molecules, whose runs had their own cutoff and k-meshes, with no correction. The electrons' responses are plain r²SCAN's. The spectrum is of independent electrons on a finer mesh, with the empty bands raised by HSE06's shift. Tauc's line is fitted where α is 30,000 to 200,000 per cm, and no gap is given where it ends well below the cells' lowest transitions. The index is at 633 nm, from ε∞ in a finite field, with that spectrum's dispersion.", "check_against_measurements": {"summary": "Against measurements on dense films and bulk glasses of oxides and oxynitrides, this method's mean error, and its root-mean-square error in a change, were: density 1% low and 5% (45 cases); Young's modulus 18% low and 21% (29 cases); index 1% high and 3% (34 cases); dielectric constant κ 3% low and 37% (76 cases); Tauc gap 13% low and 23% (31 cases, and 1 with no value). Over amorphous materials of all sorts, they were 1% high and 2% for 50 bond lengths, and 1% high and 13% for 53 coordination numbers. No formation energy or thermal conductivity was compared.", "properties": {"density": {"bar": "met", "least_change_taken_as_resolved": "12%"}, "Young's modulus": {"bar": "missed, with an error in a change of 21% (23% among films), against a bar of 11% and 64% for predicting no change", "least_change_taken_as_resolved": "26%"}, "refractive index": {"bar": "missed, with an error in a change of 4.1% among films, against a bar of 3.5% and 19% for predicting no change", "least_change_taken_as_resolved": "7%"}, "dielectric constant κ": {"bar": "missed, with an error in a change of 37% (45% among films), against a bar of 15% and 90% for predicting no change", "least_change_taken_as_resolved": "45%"}, "Tauc gap": {"bar": "missed, with an error in a change of 23%, against a bar of 9% and 39% for predicting no change", "least_change_taken_as_resolved": "26%"}, "mean bond length": {"bar": "missed, with an error in a change of 2.7% among films, against a bar of 2% and 22% for predicting no change", "least_change_taken_as_resolved": "4%"}, "mean coordination number": {"bar": "missed, with an error in a change of 13% (15% among films), against a bar of 10% and 69% for predicting no change", "least_change_taken_as_resolved": "17%"}}}, "atoms_in_the_cell": {"Al": 19, "O": 60, "Si": 12, "Y": 5}, "density_g_per_cm3": 3.152, "youngs_modulus_gpa": 106.264, "mean_coordination": 4.528, "mean_bond_length_angstrom": 1.848, "formation_energy_ev_per_atom": -3.208, "bulk_modulus_gpa": 83.312, "shear_modulus_gpa": 41.27, "failures": [], "structure_from_the_learned_potential": {"cubic_cell_side_angstrom": 10.595, "positions_angstrom": {"Al": [[9.295, 3.328, 10.554], [9.333, 4.73, 4.822], [1.961, 2.173, 10.065], [5.645, 9.52, 2.107], [10.559, 0.553, 8.712], [7.406, 6.566, 6.328], [4.568, 0.403, 10.262], [7.499, 4.577, 8.86], [5.344, 10.048, 7.353], [3.716, 3.028, 1.406], [9.969, 0.788, 1.021], [2.3, 2.898, 7.026], [1.062, 0.475, 5.685], [6.366, 4.165, 1.23], [7.81, 9.491, 6.718], [2.443, 10.356, 7.896], [6.051, 5.287, 4.493], [8.951, 10.337, 3.776], [4.134, 7.837, 0.019]], "O": [[1.482, 5.192, 2.832], [7.558, 6.314, 8.192], [9.697, 10.02, 2.193], [1.676, 0.529, 9.292], [10.453, 6.111, 4.832], [4.339, 10.043, 3.13], [2.429, 10.452, 4.64], [0.425, 1.565, 2.307], [10.475, 9.872, 4.733], [4.772, 1.369, 4.974], [0.706, 3.591, 7.192], [6.985, 0.044, 2.145], [4.78, 9.418, 0.507], [2.813, 3.098, 8.738], [0.191, 7.405, 2.421], [0.622, 1.97, 4.918], [0.752, 7.019, 7.901], [4.779, 4.102, 0.471], [10.069, 7.806, 10.371], [6.296, 5.384, 2.5], [8.863, 3.547, 6.13], [3.717, 2.993, 3.134], [1.873, 7.555, 4.373], [9.655, 10.353, 10.095], [9.592, 1.522, 7.598], [8.846, 1.52, 3.881], [1.652, 8.878, 0.982], [5.739, 6.338, 5.993], [9.046, 9.125, 8.046], [6.322, 8.56, 7.687], [9.104, 3.813, 8.73], [6.144, 1.095, 10.465], [8.39, 7.922, 6.015], [3.356, 3.554, 5.787], [4.675, 9.542, 5.765], [9.868, 3.791, 3.511], [5.799, 3.576, 4.782], [2.802, 7.768, 9.565], [1.405, 6.174, 0.446], [6.083, 4.0, 8.127], [7.781, 5.515, 4.926], [7.749, 10.214, 5.059], [2.694, 8.647, 7.189], [8.524, 1.848, 0.826], [6.088, 7.953, 2.648], [0.659, 10.143, 7.24], [5.382, 6.929, 9.61], [2.417, 1.161, 6.767], [3.25, 6.156, 7.494], [4.189, 10.497, 8.572], [4.09, 6.777, 1.369], [6.377, 2.623, 2.037], [6.785, 0.393, 7.168], [10.208, 4.402, 0.932], [3.431, 1.529, 0.438], [4.509, 6.143, 3.89], [2.119, 3.607, 0.776], [7.587, 8.361, 10.02], [7.626, 4.315, 0.013], [0.079, 2.059, 10.207]], "Si": [[1.106, 4.799, 1.268], [9.102, 8.873, 9.659], [6.979, 1.379, 1.215], [9.812, 3.104, 7.389], [6.692, 7.551, 8.938], [4.044, 10.536, 4.614], [5.192, 6.635, 2.493], [0.893, 6.481, 3.616], [4.28, 2.944, 4.627], [10.312, 2.262, 3.621], [2.292, 7.317, 8.134], [0.715, 7.595, 0.803]], "Y": [[10.556, 8.131, 6.297], [3.831, 7.316, 5.656], [4.305, 4.71, 8.932], [1.249, 9.598, 2.936], [7.254, 1.806, 5.499]]}}, "structure_relaxed_by_dft": {"cubic_cell_side_angstrom": 10.589, "positions_angstrom": {"Al": [[9.285, 3.321, 10.54], [9.324, 4.724, 4.812], [1.958, 2.17, 10.062], [5.643, 9.51, 2.102], [10.562, 0.56, 8.707], [7.402, 6.56, 6.328], [4.567, 0.408, 10.251], [7.486, 4.588, 8.878], [5.345, 10.058, 7.342], [3.702, 3.024, 1.41], [9.976, 0.785, 1.011], [2.298, 2.907, 7.026], [1.064, 0.478, 5.687], [6.367, 4.155, 1.249], [7.809, 9.489, 6.7], [2.446, 10.354, 7.893], [6.048, 5.29, 4.494], [8.95, 10.31, 3.759], [4.127, 7.839, 0.025]], "O": [[1.487, 5.182, 2.829], [7.556, 6.32, 8.196], [9.702, 10.009, 2.179], [1.684, 0.523, 9.297], [10.451, 6.099, 4.833], [4.337, 10.043, 3.12], [2.426, 10.442, 4.645], [0.436, 1.556, 2.298], [10.471, 9.874, 4.728], [4.761, 1.37, 4.967], [0.701, 3.599, 7.189], [6.989, 0.031, 2.128], [4.78, 9.419, 0.502], [2.805, 3.096, 8.737], [0.191, 7.388, 2.416], [0.615, 1.969, 4.917], [0.74, 7.024, 7.898], [4.777, 4.097, 0.5], [10.07, 7.8, 10.359], [6.289, 5.377, 2.514], [8.854, 3.542, 6.119], [3.713, 2.986, 3.132], [1.879, 7.552, 4.365], [9.67, 10.345, 10.088], [9.592, 1.521, 7.592], [8.849, 1.501, 3.857], [1.664, 8.865, 0.986], [5.737, 6.343, 5.99], [9.036, 9.132, 8.038], [6.319, 8.568, 7.685], [9.084, 3.809, 8.723], [6.14, 1.111, 10.454], [8.392, 7.913, 6.013], [3.345, 3.555, 5.782], [4.675, 9.538, 5.761], [9.857, 3.784, 3.501], [5.794, 3.577, 4.788], [2.799, 7.753, 9.564], [1.401, 6.156, 0.437], [6.05, 4.033, 8.172], [7.778, 5.514, 4.924], [7.747, 10.19, 5.036], [2.692, 8.648, 7.193], [8.53, 1.838, 0.81], [6.067, 7.942, 2.649], [0.663, 10.143, 7.238], [5.381, 6.939, 9.617], [2.416, 1.17, 6.769], [3.242, 6.153, 7.491], [4.191, 10.5, 8.565], [4.07, 6.766, 1.365], [6.408, 2.616, 2.058], [6.787, 0.403, 7.136], [10.194, 4.39, 0.934], [3.432, 1.529, 0.44], [4.492, 6.127, 3.892], [2.113, 3.597, 0.775], [7.585, 8.371, 10.021], [7.624, 4.309, 0.031], [0.084, 2.062, 10.184]], "Si": [[1.099, 4.786, 1.269], [9.104, 8.871, 9.65], [6.988, 1.376, 1.211], [9.799, 3.106, 7.384], [6.689, 7.56, 8.936], [4.042, 10.527, 4.609], [5.173, 6.62, 2.495], [0.895, 6.472, 3.615], [4.278, 2.947, 4.627], [10.311, 2.255, 3.61], [2.283, 7.318, 8.131], [0.718, 7.582, 0.8]], "Y": [[10.556, 8.128, 6.28], [3.826, 7.312, 5.655], [4.273, 4.727, 8.964], [1.259, 9.593, 2.936], [7.255, 1.792, 5.458]]}}, "run_times": ["melt and quench on the learned potential PET-MAD-S 1.6 (with VASP's single points, to correct its pressure), 6 runs (96 to 104 atoms): 2,570 to 10,517 s each on 4 vCPUs (AMD EPYC, Intel Xeon).", "r²SCAN+rVV10 relaxation in VASP, 6 runs (96 to 104 atoms): 221 to 573 s each on 16 vCPUs (AMD EPYC, Intel Xeon).", "r²SCAN response to a field in VASP, 4 runs (96 to 99 atoms): 1,222 to 1,649 s each on 16 vCPUs (AMD EPYC).", "r²SCAN+rVV10 force constants in VASP, 4 runs (96 to 99 atoms): 440 to 637 s each on 16 vCPUs (AMD EPYC, Intel Xeon).", "r²SCAN+rVV10 elastic constants in VASP, with no result: 882 s on 16 vCPUs (AMD EPYC).", "HSE06 levels in VASP, 4 runs (96 to 99 atoms): 152 to 448 s each on 16 vCPUs (AMD EPYC, Intel Xeon).", "r²SCAN optical spectrum in VASP, 4 runs (96 to 99 atoms): 514 to 757 s each on 16 vCPUs (AMD EPYC).", "r²SCAN+rVV10 elastic constants in VASP, 5 runs (96 to 104 atoms): 660 to 1,057 s each on 16 vCPUs (AMD EPYC)."]}